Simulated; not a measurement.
{"formula": "K2TiH2F8", "space_group": "P2_1/c", "property": "refractive index and optical absorption", "method": {"name": "r²SCAN by independent particles, moved to HSE06's gap, without excitons, local fields, phonons or spin–orbit coupling", "program": "dft", "known_error": "In our tests on 54 crystals with direct gaps over 1.2 eV, it missed the refractive index measured below the gap by 3% on average, while Abbe numbers were about a quarter too high, and absorption near the edge was often only half the measured."}, "notes": ["The onsets share the error of HSE06's gap. We have no test on such crystals, and in our tests on other compounds of early transition metals HSE06 was usually wider than the measured gap, mostly an edge of absorption, by 0.4 to 1.0 eV.", "Coordinates of k are in the reciprocal axes of the conventional cell.", "The remaining notes are on the crystal's structure and ground state.", "The gap of a halide in r²SCAN is typically 25 to 35% too narrow, by our tests."], "values": {"refractive_index_at_long_wavelengths": 1.44, "electronic_permittivity": 2.07, "refractive_index_at_589_nm": 1.45, "refractive_index_at_589_nm_by_polarisation": {"along b": 1.43, "at 6° from c": 1.45, "nearly perpendicular to the bc plane": 1.47}, "birefringence_at_long_wavelengths": 0.035, "birefringence_at_589_nm": 0.037, "abbe_number": 62, "onset_of_direct_absorption_at_1_per_μm_eV": 7.29, "onset_above_band_gap_eV": 0.25, "onset_of_direct_absorption_at_10_per_μm_eV": 7.54, "direct_absorption_at_589_nm_per_μm": 0, "efficiency_of_an_ideal_solar_cell_0.5_μm_thick_by_direct_absorption_percent": 0.0}, "structure": {"cell": {"a": 5.313, "b": 7.976, "c": 8.53, "beta": 92.21}, "sites": [["K", "4e", 0.4299, 0.188, 0.7121], ["Ti", "2a", 0, 0, 0], ["H", "4e", 0.1357, 0.6597, 0.0522], ["F", "4e", 0.0914, 0.2292, 0.9646], ["F", "4e", 0.1776, 0.0036, 0.1918], ["F", "4e", 0.2864, 0.5695, 0.4021], ["F", "4e", 0.2964, 0.6035, 0.0592]], "relaxed_in": "r²SCAN", "starting_structure": "a guess, made by putting other elements into another crystal's structure, and relaxing or resizing it with learned potentials"}, "ground_state": {"method": "r²SCAN", "program": "dft", "energy_above_hull_meV_per_atom": 1, "magnetic_order": "none"}, "notes_on_the_results": {"notes": ["Every transition is moved up by 1.69 eV, which makes the least direct gap 7.03 eV, as in HSE06. That is also its band gap.", "The transition across r²SCAN's least direct gap, at the zone-boundary point k = (0.5, 0, 0), is forbidden or nearly so: its Kane energy 2|p|²/m is under 0.01 eV. The first transition at that point whose mean Kane energy is 1 eV or more lies 0.73 eV higher.", "Some polarisation reaches 1 per μm at 7.27 eV, and at 7.44 eV all of them do, a spread of 0.16 eV. The first polarisation lies at 9° from a and the last along b, 90° apart.", "Up to 14 eV, the mean ε₂, smoothed by 0.1 eV, has peaks of 4.4 at 7.8 eV, 0.88 at 8.7 eV and 2.2 at 11.4 eV."]}, "run_times": {"this_property": ["HSE06 single point with band energies (26 atoms, 16 k-points, bands at 4 k-points): 13 s on 16 vCPUs (Intel Xeon).", "r²SCAN single point with independent-particle optics (26 atoms, 54 k-points, 176 bands, k·p interpolation between the k-points): 2.9 min on 4 vCPUs (Intel Xeon).", "r²SCAN single point with independent-particle optics (26 atoms, 54 k-points, 1 k-point for the optics, 59 empty bands): 16 s on 16 vCPUs (Intel Xeon).", "Together these used 19 vCPU-minutes."]}}